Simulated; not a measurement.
{"formula": "ThPt4Ge12", "space_group": "Im-3", "property": "relaxed structure and formation energy", "method": {"name": "r²SCAN", "program": "our DFT code", "known_error": "On alloys and other crystals with few anions or none in our tests, it missed measured formation enthalpies by 0.05 eV per atom and volumes by 1.5% on average. Its competing phases and elements may have used any of our builds. Put on one zero, their energies agreed within 0.13 meV per atom in nine of ten, but about one magnetic run in fifty ended in another state."}, "notes": ["A learned potential took the relaxation's first steps, and DFT finished it. No distortion of lower symmetry was looked for, except any that an order of spins or orbitals brings, so the crystal may be unstable against one.", "The values with spin–orbit coupling rest on a further run, with no atom moved. All the others leave it out. In our tests on ThN and ThTe, the coupling raised the formation energy by 0.01 eV per atom in our DFT code, but by 0.06 and 0.03 in VASP.", "The hull is built from a list of measured and predicted phases of these elements, in the same method. Most of those were relaxed by a learned potential and then loosely by DFT, which in a few left the potential's cell as it was.", "In our tests the cohesive energies of 22 transition metals missed by 0.4 eV per atom on average, and a compound carries its elements' errors in proportion.", "In our tests the cohesive energies of Th to Cm missed by up to 1 eV per atom.", "The states at the Fermi level are averaged over about 0.1 eV.", "The formation energy is relative to fcc Th, fcc Pt and diamond Ge.", "Our list of phases has no other structure of this formula, so none was compared.", "Thorium has no stable isotope, so this crystal is radioactive."], "structure": {"cell": {"a": 8.628}, "sites": [["Th", "2a", 0, 0, 0], ["Pt", "8c", 0.25, 0.25, 0.25], ["Ge", "24g", 0, 0.1504, 0.355]], "relaxed_in": "r²SCAN", "before_relaxation": {"source": "a calculated one from the Materials Project", "space_group": "Im-3", "cell": {"a": 8.73}, "sites": [["Th", "2a", 0, 0, 0], ["Pt", "8c", 0.25, 0.25, 0.25], ["Ge", "24g", 0, 0.1517, 0.3544]]}}, "values": {"formation_energy_eV_per_atom": -0.394, "energy_above_hull_meV_per_atom": 17, "cohesive_energy_eV_per_atom": 4.82, "band_gap_eV": 0.0, "states_at_fermi_level_per_eV_per_atom": 0.41, "unenhanced_sommerfeld_coefficient_mJ_per_K2_per_mol_of_atoms": 0.98, "density_g_per_cm3": 9.74, "volume_Å3_per_atom": 18.89, "magnetic_order": "none", "formation_energy_with_spin_orbit_eV_per_atom": -0.385, "band_gap_with_spin_orbit_eV": 0.0, "states_at_fermi_level_with_spin_orbit_per_eV_per_atom": 0.44, "dimensions_of_bonding": 3, "is_polar": false, "nearest_neighbours_Å": {"Pt–Ge": 2.49, "Th–Ge": 3.33}, "neighbours": {"Th": "12 Ge at 3.33 Å", "Pt": "6 Ge at 2.49 Å [octahedron, angles 82 to 98°]", "Ge": "2 Pt at 2.49 Å, 2 Ge at 2.50 and 2.59 Å and 1 Th at 3.33 Å [4 more Ge at 3.27 Å]"}, "shortest_distances_of_other_pairs_Å": {"Th–Pt": 3.74}, "lowest_mixture_of_other_formulas": [{"formula": "Ge", "share_of_atoms": 0.412}, {"formula": "Pt2Ge3", "space_group": "Pnma", "share_of_atoms": 0.294, "formation_energy_eV_per_atom": -0.408, "structure_is_from": "the Materials Project"}, {"formula": "ThPt2Ge2", "space_group": "P4/nmm", "share_of_atoms": 0.294, "formation_energy_eV_per_atom": -0.987, "structure_is_from": "the Materials Project"}], "energy_above_that_mixture_meV_per_atom": 17}, "measured": ["The measured superconducting critical temperature is 4.75 K (Bauer et al., Physical Review B, 2008).", "Measured: Sommerfeld coefficient 2.35 mJ/(K²·mol of atoms) (filled skutterudite, polycrystal).", "Measured: Sommerfeld coefficient 2.06 mJ/(K²·mol of atoms) (filled skutterudite, polycrystal).", "Measured: band gap 0 eV (filled skutterudite, a metal, no gap)."], "notes_on_the_results": {"notes": ["The relaxed crystal is itself among the listed phases, one from the Materials Project, and the Materials Project or the COD lists a sample in its space group.", "No moments survive from a start with parallel spins."]}, "run_times": {"relaxation_and_ground_state": ["Our DFT code, r²SCAN single point, 4 runs (17 atoms): from 9 s (5×5×5 k-mesh, light settings) to 20 s (256 k-points) on 4 vCPUs (AMD EPYC), summing to 56 s.", "Our DFT code, r²SCAN relaxation (17 atoms, 5×5×5 k-mesh, 5 steps): 11 s on 16 vCPUs (AMD EPYC).", "Our DFT code, r²SCAN single point with band energies (17 atoms, 6×6×6 k-mesh, bands at 59 k-points): 14 s on 16 vCPUs (AMD EPYC).", "Our DFT code, r²SCAN single point with density of states (17 atoms, 4×4×4 k-mesh, 8×8×8 k-mesh for the density of states): 10 s on 16 vCPUs (AMD EPYC).", "Our DFT code, r²SCAN+SOC single point with density of states (17 atoms, 4×4×4 k-mesh, 8×8×8 k-mesh for the density of states): 40 s on 16 vCPUs (Intel Xeon).", "Together these used 24 vCPU-minutes."]}}